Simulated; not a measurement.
{"title": "H* + H* → H₂(g), at two neighbouring top atoms (B–H and Ga–H) on H-covered GaN(0001)", "sort": "recombinative desorption", "process": "epitaxy on GaN from the vapour, or its doping, pretreatment or contamination", "equation": "H* + H* → H₂(g)", "surface": "H-covered GaN(0001): the face that ends in Ga. Three top atoms in four bear H. The site is two neighbouring top atoms (B and Ga), which each bear H. In the equation, * marks a group on the surface.", "series": [{"series": "recombinative desorption, as the site's atoms change (reaction: H* + H* → H₂(g); crystal: GaN; face: (0001); cover of the other sites: H; site: two neighbouring top atoms)", "what_changes": "the site's atoms", "here": "at two neighbouring top atoms (B–H and Ga–H), with one top atom in four uncovered"}, {"series": "recombinative desorption, as the reaction changes (crystal: GaN; face: (0001); cover of the other sites: H; site: two neighbouring top atoms; site's atoms: B and Ga)", "what_changes": "the reaction", "here": "H* + H* → H₂(g), at two neighbouring top atoms (B–H and Ga–H), with one top atom in four uncovered"}], "method": {"slab": "The slab has 8 atomic layers, and was built at the bulk's r²SCAN+rVV10 lattice constants. Its lowest two layers are held, as is the underside's ending of H on three dangling bonds in four and BF₃ on the fourth. The top's reconstruction and cover were chosen, and weren't tested against others. For this record DFT relaxed all but the 45 held atoms of the slab's 126 (Ga₄₇B₄N₄₈H₁₈F₉), in a periodic cell of 11.01 by 11.01 Å at 120° (1.05 nm²) that is 25 Å high.", "dft": "Plane-wave PAW DFT in our DFT code, with a cutoff of 570 eV (around which the plane waves fade out), a 2×2 mesh of k-points shifted from Γ by 0.5 and 0.5 of a step, Gaussian smearing of 0.02 eV and a dipole correction. Each gas is one molecule in a box, at the same cutoff. Structures were converged on r²SCAN+rVV10's own forces, to 0.03 eV/Å unless a doubt says otherwise, by our optimiser, in which a learned potential only chooses the next point. Each energy is then a single point with a search for lower electronic states, magnetic ones included. The values in HSE06-D3(BJ), rev-vdW-DF2, RPBE and ωB97M-V are such single points on r²SCAN+rVV10's structures, and not those methods' own minima or saddles. RPBE has no dispersion term, so can put a state that dispersion binds, as it does a large adsorbed molecule, far too high.", "search": "Paths were searched with the potential PET-MAD (PET-MAD-S 1.6, learned from r²SCAN without spin), with D3(BJ) added. From 1 choice of reacting atoms it relaxed 95 poses with the bonds half made, tried to climb from 1 of them to saddles, and drove the bonds from 10 other starts, and found 11 paths, repeats included. One of the lowest paths was then tried in DFT. Each saddle has a negative curvature in DFT, and was followed down on both sides. A lower path, or another reaction altogether, may exist.", "zero_point_terms": "They are harmonic, from the vibrations of 9 atoms at and around the reacting bonds, with all the others held. Each is for r²SCAN+rVV10's own states, and needn't suit a method whose value is between others."}, "known_errors": ["This sort of step missed our check against measurements. Against 6 measured barriers to the desorption of H₂ from Si, Ge and diamond, and of HCl and HBr from Ge, with zero-point terms added and the lowest of our mechanisms for each, r²SCAN+rVV10 was off by 0.33 eV on average (15% of their mean size), and too high in 4. On the same structures the error was 0.34 eV (15%) in HSE06-D3(BJ), 0.43 eV (19%) in rev-vdW-DF2, 0.49 eV (21%) in RPBE. Of 8 differences over 0.3 eV between those cases, r²SCAN+rVV10 had the right sign in 8, and was off by 0.63 eV (39%) on average. Most of the references rest on desorption peaks with an assumed prefactor, and are uncertain by about 15%. The largest misses, on diamond, are each for one mechanism. ", "In 94 random steps of this kind, a second search with two to four times the tries found a path more than 0.1 eV lower, or one with no barrier, in 6, where barriers averaged 1.0 eV. Six slower ones hadn't ended, and neither search can find a mechanism that wasn't among its routes.", "On our structures, mostly of non-metals, VASP's single points repeated 133 of r²SCAN+rVV10's barriers to 0.008 eV on average (1% of their mean size), and 159 reaction energies to 0.012 eV (1%). A finer k-mesh moved such values by under 0.01 eV on average (under 1%), and by 0.17 eV at most.", "Energies are electronic ones, extrapolated to no smearing, with no zero-point, thermal or entropy terms and no spin–orbit coupling. They hold for this slab and coverage, and the slab's size wasn't varied for this case."], "reacting_bonds": {"site_and_mechanism": "the two groups join and leave", "bonds_to_form": ["H125–H126"], "bonds_to_break": ["B6–H125", "Ga3–H126"]}, "outcome": "One saddle was found on the path.", "values": [{"quantity": "barrier", "definition": "The energy of the saddle less that of the surface before the step.", "eV": {"r²SCAN+rVV10": 2.12, "HSE06-D3(BJ)": 2.2, "rev-vdW-DF2": 1.83, "RPBE": 1.87, "ωB97M-V": 2.45}, "agreement": "The slab's 4 methods with dispersion span 0.62 eV, or 29% of r²SCAN+rVV10's value.", "zero_point_term_to_add_eV": {"r²SCAN+rVV10": -0.12}}, {"quantity": "reverse barrier", "definition": "The energy of the saddle less that of the path's end.", "eV": {"r²SCAN+rVV10": 0.4, "HSE06-D3(BJ)": 0.43, "rev-vdW-DF2": 0.47, "RPBE": 0.58, "ωB97M-V": 0.78}, "agreement": "The slab's 4 methods with dispersion span 0.38 eV, or 95% of r²SCAN+rVV10's value.", "zero_point_term_to_add_eV": {"r²SCAN+rVV10": 0.01}}, {"quantity": "reaction energy", "definition": "The energy of the products apart less that of the surface before the step. It's negative where the step releases energy. The surface after is the lowest of 2 relaxed forms.", "eV": {"r²SCAN+rVV10": 1.83, "HSE06-D3(BJ)": 1.91, "rev-vdW-DF2": 1.46, "RPBE": 1.23, "ωB97M-V": 1.81}, "agreement": "The slab's 4 methods with dispersion agree on the sign, and span 0.45 eV, or 25% of r²SCAN+rVV10's value. RPBE, without dispersion, has the same sign as r²SCAN+rVV10.", "zero_point_term_to_add_eV": {"r²SCAN+rVV10": -0.2}}, {"quantity": "reaction energy before anything leaves", "definition": "The energy of the path's end less that of the surface before the step.", "eV": {"r²SCAN+rVV10": 1.72, "HSE06-D3(BJ)": 1.77, "rev-vdW-DF2": 1.36, "RPBE": 1.29, "ωB97M-V": 1.67}, "agreement": "The slab's 4 methods with dispersion agree on the sign, and span 0.41 eV, or 24% of r²SCAN+rVV10's value. RPBE, without dispersion, has the same sign as r²SCAN+rVV10.", "zero_point_term_to_add_eV": {"r²SCAN+rVV10": -0.12}}, {"quantity": "desorption energy of what leaves", "definition": "The energy of the products apart less that of the path's end. It includes the surface's relaxation afterwards, and no barrier to it was searched for.", "eV": {"r²SCAN+rVV10": 0.11, "HSE06-D3(BJ)": 0.14, "rev-vdW-DF2": 0.09, "RPBE": -0.06, "ωB97M-V": 0.14}, "agreement": "The slab's 4 methods with dispersion agree on the sign, and span 0.05 eV, or 45% of r²SCAN+rVV10's value. RPBE, without dispersion, has the opposite sign to r²SCAN+rVV10.", "zero_point_term_to_add_eV": {"r²SCAN+rVV10": -0.08}}], "rate_constants": {"about": "log₁₀ of rates in s⁻¹ over one saddle at one site, by harmonic transition-state theory. Each takes its method's energies, and r²SCAN+rVV10's quantum vibrations of the atoms that the zero-point terms cover, with those under 50 cm⁻¹ raised to that. The spread is that of the methods with dispersion. It isn't the whole error, since tunnelling, other paths, anharmonic motion and the other atoms' entropy are left out. None is given where a barrier is too low for the theory, or from a molecule that the method binds by under 3kT. They haven't been checked against measurements, and aren't rates of growth or etching.", "tables": [{"of": "From the surface before the step over the saddle.", "rates": [{"celsius": 700, "log10_per_second": {"r²SCAN+rVV10": 3.0, "HSE06-D3(BJ)": 2.5, "rev-vdW-DF2": 4.5, "RPBE": 4.3, "ωB97M-V": 1.3}, "spread_in_decades": 3.2}, {"celsius": 900, "log10_per_second": {"r²SCAN+rVV10": 4.8, "HSE06-D3(BJ)": 4.4, "rev-vdW-DF2": 6.0, "RPBE": 5.9, "ωB97M-V": 3.4}, "spread_in_decades": 2.6}, {"celsius": 1100, "log10_per_second": {"r²SCAN+rVV10": 6.1, "HSE06-D3(BJ)": 5.8, "rev-vdW-DF2": 7.1, "RPBE": 7.0, "ωB97M-V": 4.9}, "spread_in_decades": 2.2}]}]}, "states": {"about": "All of these are r²SCAN+rVV10's, unless a key names another method. An atom's number is its place in the cell, and a bonded neighbour is any atom within about 1.3 times the sum of the covalent radii, which at a saddle can be a mere contact. Energies count from the surface before the step, with any arriving gas far away. An imaginary wavenumber is from DFT's curvature along a direction that the optimiser's model gave, so its size is a lower limit. Stiff vibrations are the harmonic ones above 1300 cm⁻¹, of the atoms around the reacting bonds alone. A slab's gap and edges are those of the whole thin slab at its k-points, surface states and underside included, so they aren't the material's own. Those points omit Γ, so they can overstate even the slab's gap, and serve only to compare states. Where a molecule has no bound empty level, its LUMO is a state of its box. The dipole is the whole cell's, and is positive where its positive end is on top.", "in_order": [{"state": "the surface before the step", "is": "a minimum", "energy_eV": 0.0, "lengths_Å": {"H125–H126": 3.11, "B6–H125": 1.21, "Ga3–H126": 1.55}, "stiff_vibrations_per_cm": [1994, 2453], "bonded_neighbours_Å": {"Ga3": "H126 1.55, N13 1.97, N17 2.01, N15 2.02", "B6": "H125 1.21, N17 1.62, N16 1.68, N20 1.68", "H125": "B6 1.21", "H126": "Ga3 1.55"}, "bader_charges_e": {"Ga3": 1.48, "B6": 2.1, "H125": -0.66, "H126": -0.37}, "gap_eV": {"r²SCAN+rVV10": 3.23, "HSE06-D3(BJ)": 4.12}, "band_edges_from_the_vacuum_eV": {"r²SCAN+rVV10": {"highest_filled": -7.13, "lowest_empty": -3.9}, "HSE06-D3(BJ)": {"highest_filled": -7.65, "lowest_empty": -3.53}}, "dipole_e_Å": 0.65}, {"state": "the path's start", "is": "a minimum", "energy_eV": 0.0, "lengths_Å": {"H125–H126": 3.11, "B6–H125": 1.21, "Ga3–H126": 1.55}}, {"state": "the saddle", "is": "a saddle", "energy_eV": 2.12, "lengths_Å": {"H125–H126": 0.89, "B6–H125": 1.61, "Ga3–H126": 2.05}, "angles_deg": {"B6–H125–H126": 118, "Ga3–H126–H125": 131}, "imaginary_wavenumber_per_cm": 555, "stiff_vibrations_per_cm": [2162], "bonded_neighbours_Å": {"Ga3": "N13 2.05, N15 2.16, N17 2.17", "B6": "N17 1.50, N20 1.60, N16 1.61", "H125": "H126 0.89", "H126": "H125 0.89"}, "bader_charges_e": {"Ga3": 0.89, "B6": 2.08, "H125": -0.21, "H126": 0.01}, "gap_eV": {"r²SCAN+rVV10": 1.48, "HSE06-D3(BJ)": 2.01}, "dipole_e_Å": 0.66}, {"state": "the path's end", "is": "a minimum", "energy_eV": 1.72, "lengths_Å": {"H125–H126": 0.75, "B6–H125": 2.81, "Ga3–H126": 3.23}, "stiff_vibrations_per_cm": [4323], "bonded_neighbours_Å": {"Ga3": "N13 2.13, N15 2.22, N17 2.41", "B6": "N17 1.46, N20 1.55, N16 1.56", "H125": "H126 0.75", "H126": "H125 0.75"}, "bader_charges_e": {"Ga3": 0.65, "B6": 2.26, "H125": -0.01, "H126": 0.0}, "gap_eV": {"r²SCAN+rVV10": 1.34, "HSE06-D3(BJ)": 1.92}, "dipole_e_Å": 0.62}, {"state": "the surface after the step", "is": "a minimum", "bonded_neighbours_Å": {"Ga3": "N13 2.14, N15 2.23, N17 2.43", "B6": "N17 1.46, N20 1.54, N16 1.56"}, "bader_charges_e": {"Ga3": 0.64, "B6": 2.25}, "gap_eV": {"r²SCAN+rVV10": 1.36, "HSE06-D3(BJ)": 1.94}, "band_edges_from_the_vacuum_eV": {"r²SCAN+rVV10": {"highest_filled": -5.34, "lowest_empty": -3.97}, "HSE06-D3(BJ)": {"highest_filled": -5.54, "lowest_empty": -3.6}}, "dipole_e_Å": 0.61, "other_bonds_since_the_reactants": "Ga3–N17 parted"}, {"state": "the leaving gas", "is": "a molecule of H₂", "lengths_Å": {"H125–H126": 0.74}, "stiff_vibrations_per_cm": [4433], "bonded_neighbours_Å": {"H125": "H126 0.74", "H126": "H125 0.74"}, "bader_charges_e": {"H125": 0.0, "H126": 0.0}, "homo_lumo_gap_eV": {"r²SCAN+rVV10": 10.91, "HSE06-D3(BJ)": 11.49}}]}, "structures": {"about": "Positions in Å of the reacting groups and the atoms that hold them, with the vacuum along +z. The slab is periodic in its plane, so two bonded atoms may be printed a cell apart. The minima and saddles are r²SCAN+rVV10's.", "the path's start": "Ga3 1.03 1.65 16.51; B6 3.63 3.18 16.24; N13 1.80 -0.01 15.76; N15 -0.85 1.58 15.78; N16 4.47 1.81 15.74; N17 2.09 3.18 15.74; N20 4.47 4.54 15.74; H125 3.66 3.18 17.45; H126 1.01 1.66 18.05", "the saddle": "Ga3 1.12 1.65 16.72; B6 3.61 3.20 16.02; N13 1.79 -0.02 15.74; N15 -0.84 1.57 15.82; N16 4.45 1.85 15.73; N17 2.15 3.24 15.65; N20 4.47 4.53 15.79; H125 3.36 2.93 17.59; H126 2.68 2.41 17.82", "the path's end": "Ga3 0.99 1.57 16.93; B6 3.66 3.23 15.85; N13 1.78 -0.03 15.77; N15 -0.91 1.54 15.78; N16 4.44 1.89 15.74; N17 2.21 3.27 15.72; N20 4.49 4.53 15.75; H125 4.00 3.34 18.63; H126 3.28 3.17 18.56"}, "run_times": ["relaxations with the learned potential PET-MAD and D3(BJ) (126 atoms): 28 s on 8 vCPUs (Intel Xeon).", "search for the step's paths with the learned potential PET-MAD and D3(BJ) (126 atoms): 427 s on 16 vCPUs (Intel Xeon).", "r²SCAN+rVV10 relaxation in our DFT code, with the learned potential PET-MAD choosing the steps, 3 runs (124 to 126 atoms): 135 to 404 s each on 16 vCPUs (AMD EPYC, Intel Xeon).", "r²SCAN+rVV10 single point in our DFT code, with a search for lower electronic states, 7 runs (124 to 126 atoms): 153 to 793 s each on 16 vCPUs (AMD EPYC, Intel Xeon, Intel Xeon 6975P-C).", "r²SCAN+rVV10 search for saddles and their ends in our DFT code, with the learned potential PET-MAD choosing the steps (126 atoms): 1,436 s on 16 vCPUs (AMD EPYC).", "r²SCAN+rVV10 relaxation of a molecule in our DFT code, with the learned potential PET-MAD choosing the steps (2 atoms): 15 s on 8 vCPUs (AMD EPYC).", "r²SCAN+rVV10 single point of a molecule in our DFT code, with a search for lower electronic states (2 atoms): 22 s on 8 vCPUs (AMD EPYC).", "rev-vdW-DF2 single point of a molecule in our DFT code, with a search for lower electronic states (2 atoms): 17 s on 8 vCPUs (Intel Xeon).", "RPBE single point of a molecule in our DFT code, with a search for lower electronic states (2 atoms): 9 s on 8 vCPUs (Intel Xeon).", "HSE06-D3(BJ) single point of a molecule in our DFT code, with a search for lower electronic states (2 atoms): 15 s on 8 vCPUs (Intel Xeon).", "ωB97M-V single point of a molecule in our DFT code, with a search for lower electronic states (2 atoms): 37 s on 8 vCPUs (AMD EPYC).", "rev-vdW-DF2 single point in our DFT code, with a search for lower electronic states (126 atoms): 162 s on 16 vCPUs (AMD EPYC).", "RPBE single point in our DFT code, with a search for lower electronic states (126 atoms): 75 s on 16 vCPUs (AMD EPYC).", "HSE06-D3(BJ) single point in our DFT code, with a search for lower electronic states (126 atoms): 25 s on one H100.", "ωB97M-V single point in our DFT code, with a search for lower electronic states (126 atoms): 67 s on one H100.", "rev-vdW-DF2 single points on 3 structures in our DFT code, with a search for lower electronic states (126 atoms): 636 s on 16 vCPUs (Intel Xeon).", "RPBE single points on 3 structures in our DFT code, with a search for lower electronic states (126 atoms): 283 s on 16 vCPUs (AMD EPYC).", "HSE06-D3(BJ) single points on 3 structures in our DFT code, with a search for lower electronic states (126 atoms): 86 s on one H100.", "ωB97M-V single points on 3 structures in our DFT code, with a search for lower electronic states (126 atoms): 221 s on one H100.", "r²SCAN+rVV10 force constants by finite differences in our DFT code, 4 runs (124 to 126 atoms): 647 to 1,874 s each on 16 vCPUs (AMD EPYC, Intel Xeon, Intel Xeon 6975P-C).", "r²SCAN+rVV10 force constants by finite differences in our DFT code (2 atoms): 39 s on 8 vCPUs (Intel Xeon)."]}